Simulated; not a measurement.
{"formula": "RbTl3Br4", "space_group": "Cmmm", "property": "electric field gradients and quadrupole couplings", "method": {"name": "r²SCAN+rVV10", "program": "dft", "known_error": "In our tests on 74 crystals, 83 quadrupole couplings of various elements lay typically 10% from the measured ones, and within 25% four times in five, though small ones can be far off."}, "notes": ["The gradients are for atoms at rest. Vzz is the tensor's principal value of largest size. A coupling is the size of eQVzz/h, for the isotope's tabulated quadrupole moment Q (Stone, IAEA, INDC(NDS)-0833, 2021). A site's number counts its element's sites in the structure's order.", "Spin–orbit coupling is left out, which can move the gradients at and beside Tl. In our tests it moved some heavy elements' by next to nothing, and Bi's in Bi₂Se₃ by over half.", "We haven't compared a gradient at Tl1 and Tl2 with measurement, so the known error doesn't cover it.", "The remaining notes are on the crystal's structure and ground state.", "Without spin–orbit coupling, the gap in r²SCAN+rVV10 of a halide of Tl or Pb is typically about 10% too narrow.", "With spin–orbit coupling a gap in r²SCAN+rVV10 is usually too narrow, so it needn't be nearer the real one than the gap without."], "caution": "Some of these results are doubtful; see the notes after them.", "values": {"sites": {"Rb": {"Vzz_1e21_V_per_m2": 0.32, "asymmetry": 0.86, "isotope": "87Rb", "quadrupole_coupling_size_MHz": 1.03, "highest_NQR_line_MHz": 0.573}, "Tl1": {"Vzz_1e21_V_per_m2": -0.52, "asymmetry": 0.26}, "Tl2": {"Vzz_1e21_V_per_m2": -0.6, "asymmetry": 0.48}, "Br1": {"Vzz_1e21_V_per_m2": 3.57, "asymmetry": 0.06, "Vzz_axis": "along b (towards a neighbouring Tl)", "isotope": "79Br", "quadrupole_coupling_size_MHz": 26.6, "highest_NQR_line_MHz": 13.3}, "Br2": {"Vzz_1e21_V_per_m2": -3.52, "asymmetry": 0.01, "Vzz_axis": "along b (along its bonds to Rb and Tl)", "isotope": "79Br", "quadrupole_coupling_size_MHz": 26.3, "highest_NQR_line_MHz": 13.1}}}, "structure": {"cell": {"a": 9.423, "b": 13.319, "c": 4.71}, "sites": [["Rb", "2a", 0, 0, 0], ["Tl", "2b", 0.5, 0, 0], ["Tl", "4f", 0.25, 0.25, 0.5], ["Br", "4h", 0.2542, 0, 0.5], ["Br", "4i", 0, 0.2518, 0]], "relaxed_in": "r²SCAN+rVV10", "starting_structure": "a calculated one from the Alexandria database"}, "ground_state": {"method": "r²SCAN+rVV10", "program": "dft", "energy_above_hull_meV_per_atom": 29, "magnetic_order": "none"}, "notes_on_the_results": {"notes": ["By Löwdin's projections, Br1's p orbital along the axis of Vzz holds 1.79 electrons, and the two across it 1.85 each on average; Br2's p orbital along the axis of Vzz holds 1.85 electrons, and the two across it 1.79 each on average. These counts move charge from anions to cations, so they compare only between sites with like neighbours, and to about 0.03 electron. In our tests an imbalance of under 0.2 electron followed the gradient poorly.", "Where the asymmetry is near 1, Vzz's sign and axis say little."]}, "run_times": {"this_property": ["r²SCAN+rVV10 single point with electric field gradients (8 atoms, 120 k-points): 23 s on 4 vCPUs (Intel Xeon).", "r²SCAN+rVV10 single point (8 atoms, 120 k-points): 26 s on 4 vCPUs (Intel Xeon).", "Together these used 3.3 vCPU-minutes."]}}